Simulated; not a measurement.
{"formula": "NaTl3Cu4Te2O12", "space_group": "C2/m", "property": "band gap and magnetic moments under pressure", "method": {"name": "r²SCAN, from cells of slightly less and more volume with the shape and atoms relaxed, at 0 K", "program": "dft", "known_error": "In our tests of r²SCAN on nine mostly stiff crystals without moments, the gap's dE/d ln V was on average 1.0 eV from the measured one and its dE/dP 7 meV per GPa, though a soft crystal's error per GPa can be many times that, and those tests say nothing of a magnet's slopes."}, "notes": ["The slopes leave out spin–orbit coupling, which can change them.", "The remaining notes are on the crystal's structure and ground state.", "r²SCAN binds monovalent Cu in oxides too weakly against divalent Cu and the metal, by about 0.1 eV for each Cu atom in our test against measurement. So it makes Cu₂O unstable against CuO and Cu, though the real one is stable.", "r²SCAN can choose the wrong magnetic order, or give one to a crystal that really has none."], "caution": "Some of these results are doubtful; see the notes after them.", "structure": {"cell": {"a": 13.003, "b": 9.377, "c": 5.236, "beta": 104.82}, "sites": [["Na", "2a", 0, 0, 0], ["Tl", "2b", 0, 0.5, 0], ["Tl", "4h", 0, 0.2501, 0.5], ["Cu", "8j", 0.2368, 0.1639, 0.2594], ["Te", "4i", 0.2128, 0, 0.764], ["O", "4i", 0.1116, 0, 0.4352], ["O", "4i", 0.3046, 0, 0.1333], ["O", "8j", 0.1415, 0.1505, 0.9062], ["O", "8j", 0.1981, 0.3567, 0.352]], "relaxed_in": "r²SCAN", "starting_structure": "a calculated one from the Materials Project"}, "values": {"gap_slope_with_pressure_meV_per_GPa": 3.8, "gap_slope_with_log_volume_eV": -0.24, "least_direct_gap_slope_with_log_volume_eV": -0.37, "log_moment_slope_with_log_volume": -0.01, "hydrostatic_bulk_modulus_GPa": 63.9}, "ground_state": {"method": "r²SCAN", "program": "dft", "energy_above_hull_meV_per_atom": 10, "band_gap_eV": 1.24, "band_gap_with_spin_orbit_eV": 1.22, "magnetic_order": "antiferromagnetic"}, "notes_on_the_results": {"notes": ["With 2% less and more volume (steps of 0.02 in ln V), and the shape and atoms relaxed, in the same magnetic order, the pressure changes by +1.36 and −1.19 GPa, which is a bulk modulus of 63.9 GPa. Each 1% of volume changes a by 0.54%, b by 0.28% and c by 0.19%, and the angles too.", "The r²SCAN gap changes by +4 meV when squeezed and by −6 meV when stretched, so dE/d ln V is −0.24 eV and dE/dP is 3.8 meV per GPa.", "The least direct gap changes by +7 meV when squeezed and by −8 meV when stretched, so its dE/d ln V is −0.37 eV and its dE/dP is 5.8 meV per GPa.", "The integral of the spin density's size, which is 0.19 μB per atom, changes by +0.01% when squeezed and by −0.04% when stretched, so d ln m/d ln V is −0.01.", "A slope of under 1 eV in the volume is within the method's error, so even its sign is unsure.", "The remaining notes are on the crystal's structure and ground state.", "Without a U, the gap in r²SCAN of a compound with moments on an open d shell can be several times too narrow."]}, "run_times": {"this_property": ["r²SCAN relaxation in a fixed cell, 7 runs (44 atoms, 60 k-points, spin-polarised): from 36 s (1 step) to 91 s (5 steps) on 16 vCPUs (AMD EPYC), summing to 7.8 min.", "r²SCAN single point with band energies, 3 runs (44 atoms, 60 k-points, bands at 27 k-points, spin-polarised): 40 to 46 s each on 16 vCPUs (AMD EPYC), summing to 2.1 min.", "Together these used 2.7 vCPU-hours."]}}